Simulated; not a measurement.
{"formula": "NpCl3", "space_group": "Cmcm", "property": "band gap", "method": {"name": "HSE06, without phonons or spin–orbit coupling", "program": "dft", "known_error": "We have no test on such magnets, and in our tests on four magnetic dioxides of actinides HSE06 missed the measured gap by 0.3 eV on average."}, "notes": ["Whether the gap is direct is judged in the zone of the magnetic cell, which is twice as large as the crystal's primitive cell and folds its bands.", "Spin–orbit coupling, which is left out, splits a partly filled f shell, and may change this gap markedly.", "The remaining notes are on the crystal's structure and ground state.", "A partly filled 5f shell has several states in r²SCAN, and a calculation can end in one that is up to 0.1 eV per atom above the lowest, with another gap and another ranking of the magnetic orders.", "The ground state's moments on neptunium are the spins alone, without the orbital moments that spin–orbit coupling brings. The real moments on neptunium, and their order, may be quite different, or they may vanish.", "r²SCAN puts the filled 5f levels of neptunium too high and the empty ones too low, so the real gap may be much wider than r²SCAN's, as it was by 1.5 to 2 eV in our tests of three dioxides.", "r²SCAN+rVV10 can choose the wrong magnetic order, or give one to a crystal that really has none."], "caution": "The crystal's structure or ground state is in some doubt; see the notes after the results.", "structure": {"cell": {"a": 4.048, "b": 11.371, "c": 8.622}, "sites": [["Np", "4c", 0, 0.2437, 0.25], ["Cl", "4c", 0, 0.5755, 0.25], ["Cl", "8f", 0, 0.1446, 0.564]], "relaxed_in": "r²SCAN+rVV10", "starting_structure": "a guess, made by putting other elements into another crystal's structure, and relaxing or resizing it with learned potentials"}, "values": {"band_gap_eV": 3.38, "gap_type": "indirect", "least_direct_gap_eV": 3.44, "band_gap_with_spin_orbit_eV": null}, "ground_state": {"method": "r²SCAN+rVV10", "program": "dft", "energy_above_hull_meV_per_atom": 30, "band_gap_eV": 1.87, "band_gap_with_spin_orbit_eV": 1.72, "magnetic_order": "antiferromagnetic"}, "notes_on_the_results": {"notes": ["HSE06 with spin–orbit coupling isn't set up here for magnets. The change that the coupling makes in r²SCAN+rVV10 would leave a gap of 3.22 eV, but what it does to this partly filled shell there needn't hold in HSE06.", "The remaining notes are on the crystal's structure and ground state.", "The crystal lies 30 meV per atom above another structure of this formula, a measured one (COD 1536866) in space group P6_3/m.", "In its magnetic order, a distortion shifts atoms by up to 0.02 Å, which is averaged out in the structure that is given."]}, "run_times": {"this_property": ["HSE06 single point with band energies, 2 runs (16 atoms, 24 k-points, bands at 5 k-points, spin-polarised): 21 to 35 min each on 16 vCPUs (Intel Xeon).", "PBEsol+U single point, with its SCF unconverged (16 atoms, 8 k-points, spin-polarised): 58 s on 4 vCPUs (Intel Xeon).", "PBEsol+U single point, 2 runs (16 atoms, 8 k-points, spin-polarised): 20 to 56 s each on 4 vCPUs (Intel Xeon).", "PBEsol+U search for the lowest filling of the orbitals (16 atoms, 8 k-points, spin-polarised, light settings): 2.3 min on 4 vCPUs (Intel Xeon).", "Together these used 15 vCPU-hours."]}}